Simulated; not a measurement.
{"property": "how strain changes a hop's barrier", "host": "3C-SiC", "formula": "SiC", "defect": "an interstitial Ar", "symbol": "Ar_i", "method": "Plane-wave PAW DFT, in a supercell of 256 sites with one k-point away from Γ, Gaussian smearing of 0.01 eV and no symmetry, at 0 K and without vibrations, dispersion or spin–orbit coupling. The starts are the lowest form and the highest saddle of the lowest path for long-range travel that a search with elastic bands had found in r²SCAN, without strain and with an older build. r²SCAN relaxed the atoms to 0.005 eV/Å without strain, and to 0.01 at each strain of the series. The saddle, to twice those forces, came from a minimum-mode search that tested its curvature and order once but not its ends, and was mostly followed by relaxations across that mode and our own Newton steps along it. HSE06 and PBEsol each moved the atoms again, without strain. Each method has its own lattice and elastic constants, and its cutoff's middle is 450 eV in r²SCAN, 390 eV in HSE06 and 390 eV in PBEsol. Each relaxed cell was searched for lower electronic states. A strained one starts from the unstrained structure and magnetic order, so another form may come lower under strain. Dipoles come from the stress less the perfect supercell's, averaged over the defect's own symmetry.", "known_error": "This kind missed its check against measurements. The main methods missed five measured migration volumes, all small, by 93% of their mean size on average. Only one was in a host with a gap, germanium, where r²SCAN has the right sign but over twice the size. No saddle's anisotropy was checked. A migration volume can depend on the supercell's size, mostly in oxides and Ge. In r²SCAN a larger supercell changed 13 of 77 migration volumes by over 10% and 0.5 Å³, with a median of 19% among those. Ten of them were among the 32 in oxides, and two among the five in Ge.", "definitions": "Strain and stress are positive in tension. The conventional cell's a lies along x and its b in the plane of x and y, and tensors are listed as xx, yy, zz, yz, xz and xy. The elastic dipole is minus the formation energy's slope in the strain, with the atoms' chemical potentials fixed. The relaxation volume is that energy's slope in the pressure, where 1 Å³ is 6.24 meV/GPa. It's the crystal's change of volume at a fixed number of sites. An atom's listed neighbours are only its nearest, and may leave out bonds that are over about a tenth longer. The barrier is the saddle's energy over the lowest form's, which needn't lie beside it, and leaves out the defect's formation. The migration dipole is the saddle's less the mean over the lowest form's orientations, and a positive migration volume means that pressure raises the barrier. Under biaxial strain the crystal is a film on the named plane with a free face, and under uniaxial stress a bar along the named direction with free sides, both by linear elasticity. Slopes are for the printed orientation under each equivalent plane or direction. The series takes at each sign the one that lowers the energy most, as if the defect could turn, and does so for the form and the saddle separately, so it gives the easiest copy of this hop, which needn't be enough for long-range travel. The barrier's slopes hold only while a strain splits the lowest form's orientations by less than kT.", "notes": ["This charge needn't be the stable one at a given Fermi level."], "host_crystal": {"space_group": "F-43m", "a_b_c_Å": {"r²SCAN": [4.357, 4.357, 4.357], "HSE06": [4.349, 4.349, 4.349], "PBEsol": [4.356, 4.356, 4.356]}, "volume_per_atom_Å3": {"r²SCAN": 10.34, "HSE06": 10.28, "PBEsol": 10.33}, "bulk_modulus_GPa": {"r²SCAN": 226, "HSE06": 232, "PBEsol": 221}, "elastic_constants_in_r²SCAN_GPa": {"C11": 413, "C12": 133, "C44": 260}, "band_gap_eV": {"r²SCAN": 1.72, "HSE06": 2.22, "PBEsol": 1.24}, "gap_under_pressure_meV_per_GPa": {"r²SCAN": -2.8, "HSE06": -2.6, "PBEsol": -4.0}}, "lowest_form": {"charge": 0, "net_spin_μB": 0, "structure_in_r²SCAN": {"point_group_within_0.04_Å": "m", "in_words": "One Ar lies between the sites, with 1 C at 1.76 Å and 1 Si at 2.13 Å. One C has 1 Ar at 1.76 Å and 3 Si at 1.86 to 1.92 Å, and lies 0.76 Å from a site of C, which in the perfect crystal has 4 neighbours at a mean 1.89 Å. One Si lies between the sites, with 3 C at 1.86 to 1.97 Å, 1 Ar at 2.13 Å and 3 Si at 2.36 to 2.42 Å. A site of Si, which in the perfect crystal has 4 neighbours at a mean 1.89 Å, is empty, with 3 C at 2.00 to 2.07 Å and 1 C at 2.64 Å from its middle.", "nearest_atoms_Å": ["C 1.06 -1.22 -1.22", "Ar 0.50 -0.04 -0.04", "Si -1.12 0.94 0.94", "C -1.64 1.50 -0.76", "Si -0.45 -1.99 -1.99", "C -1.64 -0.76 1.50", "Si 1.92 0.27 -2.06", "Si 1.92 -2.06 0.27", "C 0.63 1.57 1.57", "Si -2.71 2.59 0.37", "Si -2.71 0.37 2.59", "Si -0.52 2.60 2.60"]}, "Bader_charges_and_volumes_in_r²SCAN": "Ar -0.10 e and 13.2 Å³; C -1.82 e and 12.4 Å³; Si +2.03 e and 6.2 Å³; the perfect host's C -2.89 e and 16.4 Å³; the perfect host's Si +2.89 e and 4.2 Å³", "elastic_dipole_eV": {"r²SCAN": [29.2, 26.6, 26.6, 15.3, -15.0, -15.0], "HSE06": [29.2, 26.5, 26.5, 14.9, -14.9, -14.9], "PBEsol": [27.1, 24.3, 24.3, 13.3, -13.2, -13.2]}, "relaxation_volume_Å3": {"r²SCAN": 19.4, "HSE06": 18.9, "PBEsol": 18.3}}, "saddle": {"charge": 0, "net_spin_μB": 0, "structure_in_r²SCAN": {"point_group_within_0.04_Å": "1", "in_words": "One Ar lies between the sites, with 3 Si at 2.02 to 2.12 Å and 3 C at 2.17 to 2.23 Å. One Si has 3 C at 1.78 to 2.01 Å and 1 Ar at 2.02 Å, and lies 0.52 Å from a site of Si, which in the perfect crystal has 4 neighbours at a mean 1.89 Å. The host's other largest moves are C by 0.50 Å, C by 0.34 Å and Si by 0.30 Å.", "nearest_atoms_Å": ["Si 0.52 -0.20 -0.84", "Ar -0.52 0.20 0.84", "C 1.38 -1.52 -1.67", "C -0.86 0.76 -1.68", "C 1.58 0.83 0.52", "Si -2.20 -0.56 1.81", "Si 0.27 1.94 1.76", "C -1.16 -1.87 0.77", "C -0.95 0.75 2.96"]}, "Bader_charges_and_volumes_in_r²SCAN": "Ar -0.53 e and 12.2 Å³; Si +2.72 e and 5.2 Å³", "elastic_dipole_eV": {"r²SCAN": [33.6, 31.5, 30.3, -1.1, -11.6, 14.3], "HSE06": [33.5, 31.5, 30.4, -1.2, -11.3, 13.8], "PBEsol": [31.5, 29.4, 28.8, 0.3, -10.7, 12.3]}, "relaxation_volume_Å3": {"r²SCAN": 22.5, "HSE06": 21.9, "PBEsol": 21.6}}, "hop": {"largest_moves_between_its_ends": "Ar by (-0.7, 1.4, 0.1) Å and Si by (-0.5, -0.7, 0.6) Å", "barrier_eV": {"r²SCAN": 1.67, "HSE06": 1.61, "PBEsol": 1.79}, "migration_dipole_eV": {"r²SCAN": [6.2, 4.0, 2.9, -1.1, -11.6, 14.3], "HSE06": [6.1, 4.1, 3.0, -1.2, -11.3, 13.8], "PBEsol": [6.2, 4.1, 3.5, 0.3, -10.7, 12.3]}, "migration_volume_Å3": {"r²SCAN": 3.1, "HSE06": 3.0, "PBEsol": 3.3}, "slopes_of_the_barrier": {"meV_per_%_of_biaxial_strain": {"(0 0 1)": {"r²SCAN": -83, "HSE06": -82, "PBEsol": -78}, "(0 1 0)": {"r²SCAN": -64, "HSE06": -63, "PBEsol": -69}, "(1 0 0)": {"r²SCAN": -29, "HSE06": -31, "PBEsol": -33}}, "meV_per_%_of_strain_under_uniaxial_stress": {"[1 1 0]": {"r²SCAN": -178, "HSE06": -173, "PBEsol": -158}, "[1 -1 0]": {"r²SCAN": 90, "HSE06": 86, "PBEsol": 75}, "[1 0 -1]": {"r²SCAN": -143, "HSE06": -140, "PBEsol": -137}, "[0 1 1]": {"r²SCAN": -5, "HSE06": -5, "PBEsol": -20}, "[0 1 -1]": {"r²SCAN": -26, "HSE06": -27, "PBEsol": -14}, "[1 0 1]": {"r²SCAN": 75, "HSE06": 73, "PBEsol": 64}}}, "classical_rates_with_an_assumed_prefactor_of_1e13_per_s": {"at_400_°C": {"log10_of_hops_per_s": {"r²SCAN": 0.5, "HSE06": 1.0, "PBEsol": -0.4}, "factor_at_1_GPa_of_pressure": {"r²SCAN": 0.72, "HSE06": 0.72, "PBEsol": 0.7}, "range_of_the_methods_in_decades": 1.4}, "at_1000_°C": {"log10_of_hops_per_s": {"r²SCAN": 6.4, "HSE06": 6.6, "PBEsol": 5.9}, "factor_at_1_GPa_of_pressure": {"r²SCAN": 0.84, "HSE06": 0.84, "PBEsol": 0.83}, "range_of_the_methods_in_decades": 0.7}}}, "agreement_of_the_methods": "Each of the defect's volumes and slopes has 3 methods. Of the 12 that aren't close to zero, they agree on every sign, and their range is a median 10% of the largest size. With r²SCAN in a supercell of 512 sites with its own shape and k-point, the migration volume is 3.8 Å³ against 3.1, which differs by 7% of the host's volume per atom. Its dipole's components change by up to 1.0 eV and its principal values by 1.1, of at most 23.9. The barrier there is 1.81 eV against 1.67, a change of 8%.", "series_in_r²SCAN": {"hydrostatic_pressure": {"volume_change_%": [-1.5, 0.0, 1.5], "pressure_GPa": [3.5, 0.0, -3.29], "lowest_form": {"change_in_formation_energy_meV": [416, 0, -408], "mean_distance_from_Ar_to_its_1_nearest_C_Å": [1.755, 1.764, 1.774]}, "saddle": {"change_in_formation_energy_meV": [482, 0, -472], "mean_distance_from_Ar_to_its_3_nearest_Si_Å": [2.065, 2.076, 2.087]}, "barrier_eV": [1.741, 1.675, 1.61]}, "biaxial_strain_on_(0 0 1)_unless_another_is_named": {"strain_%": [-2.0, -1.0, 0.0, 1.0, 2.0], "stress_GPa": [-9.86, -4.76, 0.0, 4.44, 8.59], "volume_change_per_unit_strain": 1.35, "lowest_form": {"plane": ["(1 0 0)", "(1 0 0)", null, "(0 0 1)", "(0 0 1)"], "change_in_formation_energy_meV": [683, 342, 0, -386, -772], "mean_distance_from_Ar_to_its_1_nearest_C_Å": [1.745, 1.754, 1.764, 1.772, 1.779]}, "saddle": {"plane": ["(1 0 0)", "(1 0 0)", null, "(0 0 1)", "(0 0 1)"], "change_in_formation_energy_meV": [811, 403, 0, -452, -896], "mean_distance_from_Ar_to_its_3_nearest_Si_Å": [2.052, 2.063, 2.076, 2.084, 2.093]}, "barrier_eV": [1.803, 1.736, 1.675, 1.609, 1.55]}, "uniaxial_stress_along_[1 1 0]_unless_another_is_named": {"strain_%": [-1.0, 0.0, 1.0], "stress_GPa": [-5.02, 0.0, 4.75], "volume_change_per_unit_strain": 0.72, "lowest_form": {"direction": ["[0 1 -1]", null, "[1 -1 0]"], "change_in_formation_energy_meV": [34, 0, -347], "mean_distance_from_Ar_to_its_1_nearest_C_Å": [1.765, 1.764, 1.77]}, "saddle": {"direction": ["[1 -1 0]", null, "[1 1 0]"], "change_in_formation_energy_meV": [107, 0, -374], "mean_distance_from_Ar_to_its_3_nearest_Si_Å": [2.069, 2.076, 2.078]}, "barrier_eV": [1.748, 1.675, 1.648]}}, "run_times": ["r²SCAN relaxation and search for lower states of the perfect supercell, in the DFT code (256 atoms): 128 s on 8 vCPUs (AMD EPYC).", "r²SCAN relaxation and search for lower states, in the DFT code (257 atoms): 193 s on 8 vCPUs (AMD EPYC).", "r²SCAN relaxations and searches for lower states under strain of the perfect supercell, in the DFT code, 6 runs (256 atoms): 185 to 463 s each on 8 vCPUs (AMD EPYC).", "r²SCAN relaxations and searches for lower states under strain, in the DFT code (257 atoms): 1,348 s on 8 vCPUs (AMD EPYC).", "r²SCAN saddle search and search for lower states, in the DFT code (257 atoms): 954 s on 8 vCPUs (AMD EPYC).", "r²SCAN saddle searches and searches for lower states under strain, in the DFT code (257 atoms): 1,915 s on 8 vCPUs (Intel Xeon).", "HSE06 relaxation and search for lower states of the perfect supercell, in the DFT code (256 atoms): 32 s on one H200.", "HSE06 relaxation and search for lower states, in the DFT code (257 atoms): 35 s on one H100.", "HSE06 saddle search and search for lower states, in the DFT code (257 atoms): 35 s on one H100.", "PBEsol relaxation and search for lower states of the perfect supercell, in the DFT code (256 atoms): 73 s on 8 vCPUs (AMD EPYC).", "PBEsol relaxation and search for lower states, in the DFT code (257 atoms): 124 s on 8 vCPUs (Intel Xeon).", "PBEsol saddle search and search for lower states, in the DFT code (257 atoms): 177 s on 8 vCPUs (AMD EPYC).", "r²SCAN relaxation and search for lower states of the perfect supercell, in the DFT code (512 atoms): 690 s on 16 vCPUs (Intel Xeon).", "r²SCAN relaxation and search for lower states, in the DFT code (513 atoms): 839 s on 16 vCPUs (Intel Xeon).", "r²SCAN saddle search and search for lower states, in the DFT code (513 atoms): 587 s on 16 vCPUs (AMD EPYC)."]}